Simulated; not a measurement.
{"property": "hyperfine couplings of a paramagnetic defect, as ESR and ENDOR would see them", "host": "monoclinic ZrO₂", "formula": "ZrO2", "defect": "Al on a site of Zr next to Ta on a site of Zr", "symbol": "Al_Zr–Ta_Zr", "charge": 1, "spin_S": "1/2", "method": "Every coupling is calculated by DFT, and not measured, in the plane-wave PAW program VASP 6.6.1 (a patched build), with the tensors as in Szász, Hornos, Marsman and Gali (Phys. Rev. B 88, 075202). Each is under its method's name: the screened hybrid HSE06; DD-PBE0, an unscreened hybrid with a share of 1/ε∞ = 0.206 of exact exchange (with ε∞ from r²SCAN in our DFT code); the meta-GGA r²SCAN; or the GGA PBEsol. With less exact exchange a trapped carrier tends to spread further. The cell has 144 sites, on r²SCAN's lattice from our DFT code, with the Γ point alone, a cutoff of 400 eV and the PAW files Al_GW, O, Ta_sv_GW and Zr_sv_GW. The starting structure and the spin came from an earlier search over sites, shapes and spins, in r²SCAN and HSE06 in our DFT code. HSE06 relaxed it at that spin, aiming at forces under 0.05 eV/Å. Each method was then made self-consistent at that one structure and spin, from HSE06's orbitals. The contact term includes VASP's perturbative term for the core's polarisation at O, which VASP finds with a GGA's potential in every method. It leaves out the frozen core's polarisation at Al, Ta and Zr. No quadrupole coupling is given for Ta, as the field gradient there depends too much on the PAW file or on spin–orbit coupling. The calculation is scalar-relativistic, with no spin–orbit coupling, and so has no g shift and no orbital term. It has no vibrations either. Nuclear spins, moments and abundances are from EasySpin's table, after Stone (IAEA INDC(NDS)-0658 and 0650).", "lab_check": "For nuclei other than transition-metal guests' own, the method passed its check against 73 measured couplings of 45 centres: HSE06's median error in a coupling's size was 7%, with 65 within 30%. DD-PBE0's was 7%, r²SCAN's 10% and PBEsol's 19%. HSE06's median error in 16 measured quadrupole couplings' sizes was 8%, and 58 of 71 centres had the point group of their source's model. Signs weren't checked, and many of the measured values were read from abstracts or from others' tables. Another 8 measured centres have no finished calculation.", "known_error": "In tests in HSE06 on a few centres, the largest coupling of the atom with the most spin changed by up to 7% in a cell twice as large (5 centres, in SiC, AlN, Si₃N₄ and HfO₂), by up to 3% with a higher cutoff and finer grids (9 centres), and by under 1% when relaxed further (10). In the first two of those tests, weaker couplings changed by up to 11% and 6%. All of those were at the Γ point. For five more centres in smaller cells of InGaZnO₄, In₂O₃ and ZnO, three of them at a mean-value point, the higher cutoff and finer grids changed none by over 4%. In narrower gaps the spin reaches further, and the errors are larger: for Se⁺ in Si, in PBEsol, 512 sites on a mesh changed the nearest Si's coupling by about 20%, and a weaker one by over a factor of two. Each PAW file was tested on a few small radicals or free ions, against all-electron X2C in PySCF in the same functional, with the coupling's operator by our own code. Each isotope below has VASP's error in a for the worst test with s-like spin, and for the worst with pure p or d spin, whose a comes from polarisation alone, where there was such a test. Those errors are percentages of the all-electron HSE06 value, and a positive one lies on the side away from zero. With p or d spin, much of r²SCAN's and PBEsol's difference from HSE06 in a is this error in the core's treatment, so b and the atoms' spins compare the functionals more fairly. The field gradients weren't tested in that way. Quadrupole couplings of B, Zn, Ga, Ge and In may be somewhat off. Searching 61 defects again, with three times the random moves, found a lower state at 7 of their 183 stable charges (4%).", "definitions": "Couplings are for H = S·A·I, with the state's whole spin S, and include the sign of the isotope's magnetic moment. The isotropic part a is the contact term. The axial part b is half of the dipolar principal value of largest size, so an axial tensor has a + 2b along its axis and a − b across it. At g = 2, 28.0 MHz splits a line by 1 mT. Vzz is the electric field gradient's principal value of largest size, and η is |Vxx − Vyy|/|Vzz|. In the methods other than HSE06, b and Vzz are from the principal values whose axes lie nearest to HSE06's. An atom's spin is the net spin, in electrons, of all the space that is nearer to it than to any other atom, so a vacancy's is shared among its neighbours. The parts by angular momentum are those within its PAW sphere, which misses much of a diffuse orbital and can take in some of a neighbour's. Places are in Å from the defect's middle. They and the axes are in the Cartesian frame of the primitive cell below. A small v is a vacancy.", "notes": ["The search met a lower state, at this charge or another, in which the host had rearranged further or another defect had formed. That state wasn't taken as a start.", "The quadrupole coupling of Al may be somewhat too small, through its PAW file.", "No a is given in r²SCAN for Ta. In the other methods it may be well off too, through the PAW file. ", "A small a of Zr is rough, and wasn't used in finding the point group. The couplings were calculated with VASP's fine grid doubled. "], "structure_in_HSE06": {"in_words": "One Al lies 0.39 Å from a 7-fold site of Zr, with 6 O at 1.85 to 2.07 Å. One Ta lies on a 7-fold site of Zr, with 7 O at 1.95 to 2.26 Å. Those two atoms are 3.80 Å apart.", "atoms_as_element_x_y_z_spin": ["Al 0.91 0.09 1.66 -0.01", "Ta -0.91 -0.09 -1.66 0.00", "O 2.54 -0.80 1.66 0.03", "O 1.65 0.93 3.23 0.02", "O -0.14 -1.23 2.58 0.00", "O -2.05 -1.52 -0.99 0.00", "O -0.42 1.47 -0.57 0.00", "O -0.55 1.33 2.18 0.01", "O -2.58 0.95 -2.00 0.00", "O 0.57 -1.19 -2.57 0.00", "O 1.93 1.60 0.66 0.89", "O 0.16 -0.94 0.03 0.00", "O -1.65 -0.77 -3.53 0.00", "O 0.17 1.38 -2.99 0.00"]}, "spin_on_all_atoms_by_element": {"HSE06": {"Al": -0.01, "O": 1.03, "Ta": 0.0, "Zr": -0.03}, "DD-PBE0": {"Al": -0.01, "O": 1.03, "Ta": 0.0, "Zr": -0.03}, "r²SCAN": {"Al": -0.01, "O": 1.04, "Ta": 0.0, "Zr": -0.03}, "PBEsol": {"Al": -0.01, "O": 1.04, "Ta": 0.0, "Zr": -0.04}}, "isotopes": {"²⁷Al": {"I": "5/2", "γ/2π_MHz/T": 11.103, "Q_barn": 0.1466, "natural_abundance_percent": 100.0, "tests_on_radicals": {"with s-like spin": {"all_electron_a_in_HSE06_MHz": 640, "VASP's_error_percent": {"HSE06": -1, "r²SCAN": -5, "PBEsol": 0}}, "with pure p spin": {"all_electron_a_in_HSE06_MHz": -118, "VASP's_error_percent": {"HSE06": 4, "r²SCAN": 11, "PBEsol": -4}}, "VASP's_error_in_b_in_HSE06_percent": 0}}, "¹⁸¹Ta": {"I": "7/2", "γ/2π_MHz/T": 5.163, "Q_barn": 3.17, "natural_abundance_percent": 99.988, "tests_on_radicals": {"with pure d spin": {"all_electron_a_in_HSE06_MHz": -978, "VASP's_error_percent": {"HSE06": 28, "r²SCAN": 41, "PBEsol": 19}}}}, "¹⁷O": {"I": "5/2", "γ/2π_MHz/T": -5.774, "Q_barn": -0.0256, "natural_abundance_percent": 0.038, "tests_on_radicals": {"with s-like spin": {"all_electron_a_in_HSE06_MHz": -275, "VASP's_error_percent": {"HSE06": 3, "r²SCAN": 15, "PBEsol": 6}}, "with pure p spin": {"all_electron_a_in_HSE06_MHz": -58.8, "VASP's_error_percent": {"HSE06": 5, "r²SCAN": 69, "PBEsol": 19}}, "VASP's_error_in_b_in_HSE06_percent": 2}}, "⁹¹Zr": {"I": "5/2", "γ/2π_MHz/T": -3.975, "Q_barn": -0.176, "natural_abundance_percent": 11.22, "tests_on_radicals": {"with pure d spin": {"all_electron_a_in_HSE06_MHz": 241, "VASP's_error_percent": {"HSE06": 16, "r²SCAN": 58}}, "with s-like spin": {"all_electron_a_in_HSE06_MHz": -255, "VASP's_error_percent": {"HSE06": -12, "r²SCAN": -9, "PBEsol": -10}}, "VASP's_error_in_b_in_HSE06_percent": 0}}}, "about_the_shells": "No symmetry was imposed on the runs. The approximate point group has those of the crystal's operations that keep the nearby atoms within 0.07 Å (0.2 Å in a flexible network, if its bonds match), and the main spins and their couplings within 15%, in HSE06 or on a mesh if one was run. Spins and tensors are averaged over it, since the supercell and its k-point often have less symmetry than the defect. Where they split like nuclei by more than that, the group found is too low. A shell is the nuclei of one element that lie about as far from the defect's middle and whose principal values match within about 5% of the largest, by symmetry or by chance. Its values are their mean, and its place, neighbours and axis are those of one of them. Only the defect's own atoms, those with the most spin and the most strongly coupled are given, and none that lies nearly as close to the defect's image in the next cell. The values are for one frozen structure, whose spin can be gathered on fewer atoms than ESR finds. A real centre that hops or tunnels between like distortions shows their average, and one on another of the host's sites may differ.", "approximate_point_group": "C1", "shells": [{"nucleus": "²⁷Al", "count": 1, "role": "the defect's own", "place_Å": "0.91 0.09 1.66", "from_the_nearest_atom_with_the_most_spin_Å": 2.07, "neighbours": "6 O at 1.85 to 2.07 Å", "spin_on_each_atom": {"HSE06": -0.008, "DD-PBE0": -0.008, "r²SCAN": -0.008, "PBEsol": -0.007}, "spin_in_its_sphere_in_HSE06": {"s": -0.002, "p": -0.004, "d": -0.002}, "isotropic_a_MHz": {"HSE06": -16.7, "DD-PBE0": -16.7, "r²SCAN": -17.3, "PBEsol": -17.1}, "axial_b_MHz": {"HSE06": 0.89, "DD-PBE0": 0.87, "r²SCAN": 0.71, "PBEsol": 0.53}, "principal_values_in_HSE06_MHz": [-17.7, -17.6, -15.0], "axis_of_b_in_HSE06": "0.58 0.73 -0.37", "quadrupole_coupling_eQVzz/h_MHz": {"HSE06": -5.99, "DD-PBE0": -5.91, "r²SCAN": -5.51, "PBEsol": -5.18}, "η_in_HSE06": 0.9}, {"nucleus": "¹⁸¹Ta", "count": 1, "role": "the defect's own", "place_Å": "-0.91 -0.09 -1.66", "from_the_nearest_atom_with_the_most_spin_Å": 4.04, "neighbours": "7 O at 1.95 to 2.26 Å", "spin_on_each_atom": {"HSE06": 0.0, "DD-PBE0": 0.0, "r²SCAN": -0.001, "PBEsol": -0.001}, "isotropic_a_MHz": {"HSE06": 0.85, "DD-PBE0": 0.86, "PBEsol": -0.82}, "axial_b_MHz": {"HSE06": 0.26, "DD-PBE0": 0.27, "r²SCAN": 0.27, "PBEsol": 0.26}, "principal_values_in_HSE06_MHz": [1.38, 0.66, 0.52], "axis_of_b_in_HSE06": "0.51 0.61 0.60"}, {"nucleus": "¹⁷O", "count": 1, "role": "the one with the most spin in HSE06", "place_Å": "1.93 1.60 0.66", "neighbours": "1 Al at 2.07 Å and 2 Zr at 2.31 to 2.36 Å", "spin_on_each_atom": {"HSE06": 0.889, "DD-PBE0": 0.868, "r²SCAN": 0.804, "PBEsol": 0.632}, "spin_in_its_sphere_in_HSE06": {"s": 0.013, "p": 0.701}, "isotropic_a_MHz": {"HSE06": -49.9, "DD-PBE0": -46.1, "r²SCAN": -96.8, "PBEsol": -25.2}, "core's_part_of_a_in_HSE06_MHz": 111, "axial_b_MHz": {"HSE06": -129, "DD-PBE0": -127, "r²SCAN": -119, "PBEsol": -91.1}, "principal_values_in_HSE06_MHz": [-308, 79.8, 78.9], "axis_of_b_in_HSE06": "-0.54 0.68 0.49", "quadrupole_coupling_eQVzz/h_MHz": {"HSE06": -14.6, "DD-PBE0": -14.2, "r²SCAN": -13.1, "PBEsol": -9.22}, "η_in_HSE06": 0.25}, {"nucleus": "¹⁷O", "count": 1, "place_Å": "2.51 1.01 -1.99", "from_the_nearest_atom_with_the_most_spin_Å": 2.78, "neighbours": "3 Zr at 2.04 to 2.19 Å", "spin_on_each_atom": {"HSE06": 0.037, "DD-PBE0": 0.041, "r²SCAN": 0.052, "PBEsol": 0.068}, "spin_in_its_sphere_in_HSE06": {"s": 0.001, "p": 0.034}, "isotropic_a_MHz": {"HSE06": -8.05, "DD-PBE0": -7.78, "r²SCAN": -10.7, "PBEsol": -5.93}, "core's_part_of_a_in_HSE06_MHz": 5.59, "axial_b_MHz": {"HSE06": -6.77, "DD-PBE0": -7.36, "r²SCAN": -8.96, "PBEsol": -10.7}, "principal_values_in_HSE06_MHz": [-21.6, -1.45, -1.12], "axis_of_b_in_HSE06": "-0.22 -0.14 0.97", "quadrupole_coupling_eQVzz/h_MHz": {"HSE06": 1.16, "DD-PBE0": 1.13, "r²SCAN": 1.08, "PBEsol": 1.02}, "η_in_HSE06": 0.82}, {"nucleus": "¹⁷O", "count": 1, "place_Å": "2.54 -0.80 1.66", "from_the_nearest_atom_with_the_most_spin_Å": 2.67, "neighbours": "1 Al at 1.85 Å and 2 Zr at 2.05 to 2.17 Å", "spin_on_each_atom": {"HSE06": 0.035, "DD-PBE0": 0.041, "r²SCAN": 0.058, "PBEsol": 0.088}, "spin_in_its_sphere_in_HSE06": {"s": 0.001, "p": 0.031}, "isotropic_a_MHz": {"HSE06": -7.01, "DD-PBE0": -7.07, "r²SCAN": -10.6, "PBEsol": -6.76}, "core's_part_of_a_in_HSE06_MHz": 5.05, "axial_b_MHz": {"HSE06": -6.28, "DD-PBE0": -7.23, "r²SCAN": -9.79, "PBEsol": -13.7}, "principal_values_in_HSE06_MHz": [-19.6, -0.77, -0.7], "axis_of_b_in_HSE06": "0.05 0.82 -0.57", "quadrupole_coupling_eQVzz/h_MHz": {"HSE06": -1.13, "DD-PBE0": -1.07, "r²SCAN": -0.89, "PBEsol": -0.98}, "η_in_HSE06": 0.34}, {"nucleus": "⁹¹Zr", "count": 1, "place_Å": "1.25 2.48 -1.35", "from_the_nearest_atom_with_the_most_spin_Å": 2.31, "neighbours": "7 O at 2.04 to 2.31 Å", "spin_on_each_atom": {"HSE06": -0.012, "DD-PBE0": -0.012, "r²SCAN": -0.013, "PBEsol": -0.012}, "spin_in_its_sphere_in_HSE06": {"s": -0.002, "p": -0.001, "d": -0.008}, "isotropic_a_MHz": {"HSE06": 8.84, "DD-PBE0": 9.08, "r²SCAN": 8.76, "PBEsol": 7.64}, "axial_b_MHz": {"HSE06": 0.61, "DD-PBE0": 0.57, "r²SCAN": 0.62, "PBEsol": 0.43}, "principal_values_in_HSE06_MHz": [10.1, 8.52, 7.95], "axis_of_b_in_HSE06": "0.32 -0.58 0.75", "quadrupole_coupling_eQVzz/h_MHz": {"HSE06": -37.2, "DD-PBE0": -36.8, "r²SCAN": -35.4, "PBEsol": -33.1}, "η_in_HSE06": 0.04}, {"nucleus": "⁹¹Zr", "count": 1, "place_Å": "3.85 2.94 0.93", "from_the_nearest_atom_with_the_most_spin_Å": 2.36, "neighbours": "7 O at 2.04 to 2.36 Å", "spin_on_each_atom": {"HSE06": -0.009, "DD-PBE0": -0.009, "r²SCAN": -0.011, "PBEsol": -0.01}, "spin_in_its_sphere_in_HSE06": {"s": -0.002, "p": -0.001, "d": -0.006}, "isotropic_a_MHz": {"HSE06": 8.72, "DD-PBE0": 7.99, "r²SCAN": 8.24, "PBEsol": 6.61}, "axial_b_MHz": {"HSE06": 0.6, "DD-PBE0": 0.57, "r²SCAN": 0.63, "PBEsol": 0.44}, "principal_values_in_HSE06_MHz": [9.92, 8.34, 7.91], "axis_of_b_in_HSE06": "0.80 0.59 -0.10", "quadrupole_coupling_eQVzz/h_MHz": {"HSE06": -39.1, "DD-PBE0": -38.5, "r²SCAN": -36.3, "PBEsol": -31.8}, "η_in_HSE06": 0.76}, {"nucleus": "¹⁷O", "count": 1, "place_Å": "2.56 4.33 1.68", "from_the_nearest_atom_with_the_most_spin_Å": 2.98, "neighbours": "3 Zr at 2.04 to 2.18 Å", "spin_on_each_atom": {"HSE06": 0.018, "DD-PBE0": 0.02, "r²SCAN": 0.025, "PBEsol": 0.033}, "spin_in_its_sphere_in_HSE06": {"s": 0.001, "p": 0.017}, "isotropic_a_MHz": {"HSE06": -2.97, "DD-PBE0": -2.81, "r²SCAN": -4.26, "PBEsol": -1.98}, "core's_part_of_a_in_HSE06_MHz": 2.7, "axial_b_MHz": {"HSE06": -3.37, "DD-PBE0": -3.64, "r²SCAN": -4.45, "PBEsol": -5.37}, "principal_values_in_HSE06_MHz": [-9.72, 0.53, 0.28], "axis_of_b_in_HSE06": "0.45 0.89 0.01", "quadrupole_coupling_eQVzz/h_MHz": {"HSE06": -0.91, "DD-PBE0": -0.91, "r²SCAN": -0.96, "PBEsol": -0.91}, "η_in_HSE06": 0.53}], "agreement_between_methods": {"about": "Each is against HSE06. The overlap is 1 − Σ|s − s′|/Σ(|s| + |s′|) over all atoms, and is 1 where their spins are the same. The counts and the mean are over the shells above that have a principal value of 5 MHz or more in HSE06, and the mean is of the changes' sizes, in the principal value whose axis lies nearest to that of HSE06's largest. DD-PBE0 has nearly HSE06's share of exact exchange in this host, so their agreement is little test.", "DD-PBE0": {"overlap_of_the_atoms'_spins": 0.98, "shells_with_the_same_sign_of_a": "7 of 7", "same_strongest_shell": true, "mean_change_in_the_largest_principal_value_percent": 4}, "r²SCAN": {"overlap_of_the_atoms'_spins": 0.91, "shells_with_the_same_sign_of_a": "7 of 7", "same_strongest_shell": true, "mean_change_in_the_largest_principal_value_percent": 20}, "PBEsol": {"overlap_of_the_atoms'_spins": 0.75, "shells_with_the_same_sign_of_a": "7 of 7", "same_strongest_shell": true, "mean_change_in_the_largest_principal_value_percent": 29}}, "host_crystal": {"space_group": "P2_1/c", "primitive_cell_Å": ["5.1534 0.0000 -0.0098", "0.0000 5.2249 0.0000", "-0.8617 0.0000 5.2606"], "supercell_matrix": [[-1, -2, -1], [1, -2, 1], [-2, 1, 1]], "nearest_image_Å": 12.5}, "run_times": ["a rough start in PBEsol or PBEsol+U, an HSE06 relaxation, and the couplings in HSE06 and then in the three other methods, in VASP (144 atoms): 8,440 s on 16 vCPUs (AMD EPYC)."]}